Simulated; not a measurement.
{"property": "formation energy and charge levels of a defect in a 2D semiconductor or insulator", "host": "monolayer MoS₂ (2H) under 2% biaxial compression", "formula": "MoS2", "defect": "W on a site of Mo", "symbol": "W_Mo", "series": ["Atoms on a site of Mo, in monolayer MoS₂ under 2% biaxial compression, with what is put in changing", "W_Mo in monolayer MoS₂, with the biaxial strain changing"], "method": "Plane-wave PAW DFT in our DFT code, on a free-standing monolayer that repeats only in its plane, with no symmetry and no vibrations. r²SCAN+rVV10 made 49 rough relaxations in a cell of 48 sites at one k-point, from different sites, remade bonds, random moves and net spins, and from the lowest neutral shapes among 120 relaxations in the learned potential PET-MAD and in another. r²SCAN+rVV10 relaxed the lowest few at each charge in the main cell of 108 sites at Γ, and HSE06, which has no dispersion here, relaxed the lowest few of those, and each charge's shape at the next. r²SCAN+rVV10 also tried HSE06's lowest. rev-vdW-DF2 relaxed only r²SCAN+rVV10's lowest, or failing that HSE06's. Each of these three functionals has its own lattice, which is strained and held. Forces were brought under 0.025 eV/Å. The charges from −2 to +2 were tried. The screened hybrid is a single point on HSE06's structure. It is r²SCAN with a share of exact exchange that follows the sheet's calculated screening, from 6% at short range to 100% at long range. Spin–orbit coupling is only in the values that name it, which are single points with any moment along the normal. Each listed charge's lowest state in the main cell was tested by our DFT code's search for lower electronic states. A charged cell is corrected to a lone defect by our own form of the dielectric-slab correction (after Komsa and others, Phys. Rev. X 4, 031044), with r²SCAN+rVV10's static polarisabilities and the far atoms' potentials.", "lab_check_and_known_error": "This kind missed its lab check for levels, sites and ionisation energies, and passed it for the type of doping. The levels were measured by tunnelling in Mo and W dichalcogenides on substrates, while these sheets are free, and are themselves uncertain by 0.1 to 0.35 eV. With spin–orbit shifts added, HSE06's one-electron levels missed 21 measured depths by 0.30 eV on average (14% of the gap, against a mark of 10%), mostly by being shallower, and ordered 87% of clearly different pairs rightly. Its charge transition levels missed 12 by 0.29 eV (15%), the screened hybrid's by 0.27 (14%), and both ordered only 55% rightly. HSE06 had the measured type of doping in 24 of 26 cases, and the site, shape or spin in 10 of 14, some of them measured on thicker crystals, and two hosts' ionisation energies missed by 3% on average. Before doubtful measurements were set aside those were 25 of 29, 10 of 15 and, for three hosts, 6%. No formation energy was checked against a measurement. In r²SCAN+rVV10, and mostly in Mo and W dichalcogenides, a cell about twice as large moved formation energies and levels by 0.02 eV on average (under 1% of the mean energy or gap), though a shallow carrier's can move by 0.2. In that functional VASP repeated 49 formation energies to 0.02 eV on average (0.7% of their mean size), and 99 levels to under 0.01 eV (0.3% of the gap). In 59 cases from across this kind, a search with three times the starts found an HSE06 state that was over 0.1 eV lower (4% of a typical gap) at 10 of 195 charges, by up to 0.85 eV, though at none in a Mo or W dichalcogenide.", "definitions": "A defect counts as named while its guests stay near their sites and no other atom leaves its own by most of a bond. Other defects of the same atoms, such as swaps, weren't searched in full. Charge transition levels are thermodynamic, between the lowest shapes and spins found at each charge, and include the weakly screened energy of charging a sheet in vacuum. Of the band gaps, only the screened hybrid's and G₀W₀'s have that energy too, so a level just beyond another method's edge (a negative depth) can be inside a free sheet's gap. The screened hybrid's depths can be a few tenths of an eV too large, as its gap is mostly wider than G₀W₀'s and lacks spin–orbit coupling. A substrate or a dielectric would narrow the gap, and make donors and acceptors shallower. A carrier spreads over the cell if its mean weight on the outer half of the atoms is over 60% of that on all. A charge that is only such a carrier isn't counted, and a method that doesn't hold a charge has no value for its levels. A defect that is positive at mid-gap acts as a donor, and one that is negative as an acceptor, while a neutral one may still be a deep trap. There two charges are given where a level lies within 0.1 eV, and a neutral defect's spread carrier counts as given up. The screening length is 2π times the in-plane polarisability. One-electron levels are Kohn–Sham eigenvalues above that method's valence band, aligned by the far atoms with no charge correction. They're among the ten bands on either side of the last filled one, less those that spread over the cell. Without spin or spin–orbit coupling each holds two electrons. HSE06's solid reservoirs have r²SCAN+rVV10's cells, which are scaled to its own minimum unless they hold layers, chains or molecules. In a limit that is rich in one of the host's elements, the monolayer sets the other's, and no further compound is considered. A method in which the monolayer is unstable against its elements has no such limits. Heights count from the bent sheet, and nearest atoms are in Å from the defect's middle, with z along the normal. Moments are Hirshfeld's. A small v is a vacancy.", "notes": ["At the charge +2, r²SCAN+rVV10 didn't hold a further hole at the defect.", "At the charge +1, r²SCAN+rVV10 didn't hold a further hole at the defect.", "At the charge -1, r²SCAN+rVV10 didn't hold a further electron at the defect.", "At the charge -2, r²SCAN+rVV10 didn't hold a further electron at the defect."], "host_values": {"lattice_constants_Å": {"HSE06": [3.087], "r²SCAN+rVV10": [3.109], "rev-vdW-DF2": [3.107]}, "bonds_in_HSE06_Å": {"Mo–S": [2.37]}, "band_gap_eV": {"HSE06": 2.5, "screened hybrid": 3.01, "r²SCAN+rVV10": 2.03, "rev-vdW-DF2": 1.81, "r²SCAN+rVV10 with spin–orbit coupling": 1.92}, "valence_band_from_the_vacuum_eV": {"HSE06": -6.28, "screened hybrid": -6.58, "r²SCAN+rVV10": -6.1, "rev-vdW-DF2": -6.07, "r²SCAN+rVV10 with spin–orbit coupling": -6.03}, "static_screening_length_in_r²SCAN+rVV10_Å": 41.1, "formation_energy_eV_per_formula_unit": {"HSE06": -2.88, "r²SCAN+rVV10": -2.73, "rev-vdW-DF2": -2.64}}, "formation_energy_when_neutral_eV": {"from bcc W and bcc Mo": {"HSE06": 0.18, "r²SCAN+rVV10": 0.21, "rev-vdW-DF2": 0.18}, "on the two limits": "They are lower bounds, since a guest's own compounds with the host's elements may form first, which can raise them by several eV.", "Mo-rich, with W from bcc W": {"HSE06": 0.18, "r²SCAN+rVV10": 0.21, "rev-vdW-DF2": 0.18}, "S-rich, with W from bcc W": {"HSE06": -2.7, "r²SCAN+rVV10": -2.52, "rev-vdW-DF2": -2.46}}, "charge_with_the_Fermi_level_at_mid_gap": {"HSE06": "0", "screened hybrid": "0", "r²SCAN+rVV10": "0", "rev-vdW-DF2": "0"}, "charges_stable_within_the_gap": {"HSE06": [0], "screened hybrid": [0]}, "charge_transition_levels": [], "agreement_of_the_methods": "HSE06, r²SCAN+rVV10 and rev-vdW-DF2 agree on the sign of the formation energy from the elements, and span 0.03 eV, or 14% of the largest. HSE06, screened hybrid, r²SCAN+rVV10 and rev-vdW-DF2 agree on its charge at mid-gap.", "states": [{"charge": 0, "method": "HSE06", "net_spin_μB": 0, "structure": "One W lies on a site of Mo, with 6 S at 2.38 Å and 6 Mo at 3.09 Å.", "Bader_charges_e": ["W +1.48"], "one_electron_levels_in_the_gap_eV": {"HSE06": [], "r²SCAN+rVV10 with spin–orbit coupling": []}, "nearest_atoms": ["W 0.00 0.00 0.00", "S 0.00 1.79 1.57", "S 0.00 1.79 -1.57", "S -1.55 -0.89 1.57", "S -1.55 -0.89 -1.57", "S 1.55 -0.89 1.57", "S 1.55 -0.89 -1.57", "Mo -3.09 0.00 0.00", "Mo -1.55 2.68 0.00", "Mo 1.54 -2.68 0.00", "Mo 1.55 2.67 0.00", "Mo -1.54 -2.68 0.00", "Mo 3.09 0.00 0.00"]}], "run_times": ["r²SCAN+rVV10 single point in our DFT code (48 atoms): 12 s on 4 vCPUs (AMD EPYC).", "r²SCAN+rVV10 rough relaxations of the search, up to eight in turn, in our DFT code, 13 runs (48 atoms): 40 to 698 s each on 4 vCPUs (AMD EPYC 9755).", "relaxations with a learned potential, and not DFT (48 atoms): 3 s on one shared H100.", "relaxations with the learned potential PET-MAD, and not DFT (48 atoms): 94 s on 16 vCPUs (AMD EPYC).", "r²SCAN+rVV10 single point in our DFT code, 3 runs (108 atoms): 25 to 47 s each on 16 vCPUs (AMD EPYC, AMD EPYC 9755).", "r²SCAN+rVV10 relaxation in our DFT code, 5 runs (108 atoms): 55 to 140 s each on 16 vCPUs (AMD EPYC 9755, Intel Xeon 6975P-C).", "HSE06 single point in our DFT code (108 atoms): 11 s on one H200.", "HSE06 relaxation in our DFT code (108 atoms): 10 s on one H100.", "HSE06 search for a lower electronic state in our DFT code (108 atoms): 32 s on one H100.", "r²SCAN+rVV10 search for a lower electronic state in our DFT code (108 atoms): 393 s on 16 vCPUs (Intel Xeon 6975P-C).", "screened hybrid single point in our DFT code (108 atoms): 22 s on one H200.", "screened hybrid single point with a search for a lower electronic state in our DFT code (108 atoms): 28 s on one H100.", "rev-vdW-DF2 single point in our DFT code (108 atoms): 20 s on 16 vCPUs (AMD EPYC).", "rev-vdW-DF2 relaxation with a search for a lower electronic state in our DFT code (108 atoms): 70 s on 16 vCPUs (AMD EPYC 9755).", "r²SCAN+rVV10 spin–orbit single point in our DFT code (108 atoms): 13 s on one H200.", "r²SCAN+rVV10 spin–orbit single point with a search for a lower electronic state in our DFT code (108 atoms): 15 s on one H100."]}